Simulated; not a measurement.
{"formula": "BaCaSi2", "space_group": "Pmc2_1", "property": "optical response and colour of a metal", "method": {"name": "r²SCAN", "program": "dft", "known_error": "In our tests on 21 metals, its reflectance near 633 nm missed the measured one by 4 percentage points in the median, but by 19 to 28 in copper, TiN and AuAl₂, and in an earlier test by 38 in VN."}, "notes": ["The spectrum is that of independent particles, without local fields or spin–orbit coupling. The free electrons' damping isn't calculated, but taken as 0.1 eV. The transitions between bands are smeared by 0.1 eV, and their lifetimes, which would smooth peaks and dips, are left out.", "A reflectance is a flat surface's at normal incidence, and the colour is that of its mirror reflection in daylight. They and ε are means over polarisations. The film is free-standing and has that mean ε, and the sunlight is AM1.5G. The sphere is far smaller than the wavelength, and a value for a range is a mean over photon energy. The dip is the lowest clear local minimum from 390 to 750 nm, and its place is only rough.", "The lowest plasmon is taken as the first energy at which ε₁ rises through zero with an ε₂ under 2, or under 5 if that zero is sharp. The strongest peak of energy loss can lie far higher. Over 8 eV ε₁ often grazes zero, so the plasmon can be many eV wide, and another zero could have counted. Its energy hasn't been tested against measurement."], "caution": "The crystal's structure or ground state is in some doubt; see the notes after the results.", "structure": {"cell": {"a": 4.024, "b": 6.29, "c": 8.868}, "sites": [["Ba", "2a", 0, 0.129, 0], ["Ca", "2b", 0.5, 0.3735, 0.3686], ["Si", "2a", 0, 0.3857, 0.6481], ["Si", "2b", 0.5, 0.1765, 0.7037]], "relaxed_in": "r²SCAN", "starting_structure": "a calculated one from the Alexandria database"}, "values": {"unscreened_plasma_energy_of_free_electrons_eV": 1.76, "least_unscreened_plasma_energy_over_polarisations_eV": 1.23, "polarisation_of_plasmon_and_onset": "along a", "lowest_plasmon_eV": 11.43, "interband_onset_eV": null, "reflectance_percent": {"450 nm": 43, "550 nm": 36, "633 nm": 42, "650 nm": 42}, "permittivity_at_633_nm": {"ε1": 9.6, "ε2": 14}, "dip_in_reflectance": {"wavelength_nm": 520, "reflectance_percent": 34}, "interband_ε2": {"0.5 eV": 11, "0.75 eV": 13, "1 eV": 14, "1.25 eV": 12, "1.5 eV": 8.5, "2 eV": 15, "3 eV": 14, "5 eV": 6.6}, "colour_CIELAB": {"L*": 68, "a*": 9, "b*": -5, "C*": 10}, "sunlight_absorbed_by_an_opaque_piece_percent": 60, "daylight_through_a_10_nm_film_percent": 37, "width_of_hyperbolic_range_eV": 0.0, "absorption_of_a_small_sphere_in_water_um2_per_um3": {"400 to 700 nm": 12, "700 to 1350 nm": 5.3}, "mean_interband_ε2_from_800_to_2500_nm": 12}, "ground_state": {"method": "r²SCAN", "program": "dft", "energy_above_hull_meV_per_atom": 68, "magnetic_order": "none"}, "notes_on_the_results": {"notes": ["The free electrons' plasma energy is 1.76 eV (2.3 along a, 1.2 along b and 1.6 along c). The plasmon is given for light polarised along a, where the crystal conducts best. That polarisation's ε₁ first rises through zero at 0.40 eV, but with an ε₂ of 13 that is too damped to count as a plasmon. The lowest zero that is sharp, or has little loss, is the plasmon at 11.43 eV.", "Up to 8 eV, the mean ε₂ of the transitions between bands has local peaks of 14 at 1.0 eV, 15 at 2.0 eV and 15 at 2.8 eV. For light polarised along a, the ε₂ of the transitions between bands is already over 1 at 0.3 eV, the lowest energy that is looked at, so no onset is given. A clear window, in which it stays under 1 just above the plasmon, is looked for only where the plasmon lies under 5 eV.", "At 633 nm, by axis, ε is 12 + 19i along a, 10 + 14i along b and 5.9 + 10i along c. Depending on the polarisation, it reflects 48% along a, 42% along b and 37% along c, a contrast of 11 points.", "Between 0.5 and 5 eV, a small sphere of it in water absorbs with its most prominent peak at 2.26 eV, where its cross-section for each volume is 13 μm² per μm³ and ε is 2.3 + 12i for the polarisation that absorbs most. By 5 eV that cross-section has risen further, to 77. The sphere's plasmon needs ε₁ near −3.5 and a small ε₂.", "From 3.13 eV to 4.42 eV, ε₁ is negative for one polarisation and positive for another, and that is the widest of several such stretches. But to count as hyperbolic it has to be larger in size than ε₂ in both, and no such range is 0.05 eV wide. Within that stretch it comes nearest at 3.76 eV, where ε is −3.6 + 13i along a, 1.0 + 9.7i along b and 2.8 + 10i along c.", "The remaining notes are on the crystal's structure and ground state.", "Another structure of this formula, one from OQMD in space group Amm2, lies 24 meV per atom below the crystal."]}, "run_times": {"this_property": ["r²SCAN single point with independent-particle optics (8 atoms, 280 k-points, 140-point k-mesh for the optics, 111 bands, k·p interpolation between the k-points): 67 s on 4 vCPUs (AMD EPYC)."]}}